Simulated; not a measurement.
{"formula": "C26H22Cu3N8O10", "space_group": "P-1", "property": "orbital make-up of the electronic states", "method": {"name": "r²SCAN+rVV10, with Löwdin's projections of the states", "program": "our DFT code", "known_error": "In our tests on 61 crystals, our DFT code and VASP agreed within 0.05 eV on a centre and 1 point on a share nine times in ten, but another choice of orbitals often changes a share by 10 to 60% of itself, and typically moves a centre by 0.1 eV, or by 0.3 for an early metal's d and 0.7 for a metal's p."}, "notes": ["Our DFT code projects the states on free atoms' orbitals, made orthogonal by Löwdin's method, and our own script averages over energy, so counts and shares are approximate.", "A shell's centre is the mean energy of the middle 80% of its filled states, over all its element's atoms, and its marks are the means around their 10% and 90% points. Its count includes its share of the bonds, so a formally empty shell has one too.", "What a shell has below the lowest energy that is counted, as in the 2s bands of N, O and F, is left out, so its count can be short.", "Energies are from the valence-band top, and states are counted down to −12 eV. A shell may have gaps between its marks, so its centre is a mean and needn't be a level. Weight in a distant band can pull a mark far out, and the centre too.", "The shares of the highest filled and the lowest empty state are means over any states that are degenerate with them. Those within 0.3 eV can differ, since a flatter band nearby can outweigh that state.", "The rest of the states lies in shells that aren't named, such as most elements' outer s, or in no orbital, as between the atoms. Most metals' empty p shells aren't projected on, so their neighbours' counts and shares take in part of that weight.", "The remaining notes are on the crystal's structure and ground state.", "r²SCAN binds monovalent Cu in oxides too weakly against divalent Cu and the metal, by about 0.1 eV for each Cu atom in our test against measurement. So it makes Cu₂O unstable against CuO and Cu, though the real one is stable.", "Without a U, the gap in r²SCAN+rVV10 of a compound with moments on an open d shell can be several times too narrow.", "r²SCAN+rVV10 can choose the wrong magnetic order, or give one to a crystal that really has none."], "caution": "The crystal's structure or ground state is in some doubt; see the notes after the results.", "structure": {"cell": {"a": 7.758, "b": 9.611, "c": 10.198, "alpha": 107.8, "beta": 110.1, "gamma": 95.16}, "sites": [["Cu", "1a", 0, 0, 0], ["Cu", "2i", 0.1038, 0.7423, 0.3485], ["C", "2i", 0.0227, 0.3599, 0.4523], ["C", "2i", 0.0842, 0.4662, 0.4037], ["C", "2i", 0.1273, 0.4249, 0.9708], ["C", "2i", 0.168, 0.5301, 0.1103], ["C", "2i", 0.186, 0.0955, 0.7552], ["C", "2i", 0.2858, 0.8139, 0.0244], ["C", "2i", 0.3189, 0.2135, 0.1986], ["C", "2i", 0.3348, 0.0406, 0.4619], ["C", "2i", 0.3833, 0.0688, 0.1587], ["C", "2i", 0.3875, 0.0825, 0.82], ["C", "2i", 0.4309, 0.9415, 0.7854], ["C", "2i", 0.4672, 0.793, 0.0836], ["C", "2i", 0.502, 0.1451, 0.5278], ["O", "2i", 0.0656, 0.0106, 0.7665], ["O", "2i", 0.1421, 0.2026, 0.1322], ["O", "2i", 0.1565, 0.1928, 0.6936], ["O", "2i", 0.3751, 0.4906, 0.8073], ["O", "2i", 0.4332, 0.3302, 0.2908], ["N", "2i", 0.0411, 0.6062, 0.1409], ["N", "2i", 0.0612, 0.6075, 0.4499], ["N", "2i", 0.2449, 0.9484, 0.0642], ["N", "2i", 0.33, 0.8936, 0.4332], ["H", "2i", 0.0381, 0.2455, 0.4105], ["H", "2i", 0.1524, 0.4362, 0.3256], ["H", "2i", 0.1695, 0.7219, 0.9438], ["H", "2i", 0.2316, 0.3658, 0.948], ["H", "2i", 0.2002, 0.0713, 0.4283], ["H", "2i", 0.3056, 0.5533, 0.1984], ["H", "2i", 0.3089, 0.3883, 0.7436], ["H", "2i", 0.3235, 0.8408, 0.7128], ["H", "2i", 0.4163, 0.5381, 0.7485], ["H", "2i", 0.4914, 0.6805, 0.0519], ["H", "2i", 0.5024, 0.2625, 0.5467]], "relaxed_in": "r²SCAN+rVV10", "starting_structure": "a measured one from the Crystallography Open Database"}, "values": {"filled_shells": {"Cu 3d": {"electrons_per_atom": 9.5, "centre_eV": -1.53, "lower_mark_eV": -4.3, "upper_mark_eV": -0.2}, "C 2p": {"electrons_per_atom": 2.3, "centre_eV": -6.14, "lower_mark_eV": -9.4, "upper_mark_eV": -2.6}, "O 2p": {"electrons_per_atom": 4.8, "centre_eV": -4.28, "lower_mark_eV": -8.3, "upper_mark_eV": -1.8}, "N 2p": {"electrons_per_atom": 3.3, "centre_eV": -5.8, "lower_mark_eV": -9.2, "upper_mark_eV": -2.7}, "H 1s": {"electrons_per_atom": 0.6, "centre_eV": -7.11, "lower_mark_eV": -9.4, "upper_mark_eV": -4.6}}, "shares_within_0.3_eV_of_the_valence_band_top_percent": {"Cu 3d": 72, "N 2p": 10, "O 2p": 6, "C 2p": 4, "H 1s": 1, "the rest": 6}, "shares_within_0.3_eV_of_the_conduction_band_bottom_percent": {"Cu 3d": 34, "N 2p": 27, "C 2p": 22, "O 2p": 11, "the rest": 6}, "shares_of_the_highest_filled_state_percent": {"Cu 3d": 68, "N 2p": 16, "C 2p": 5, "H 1s": 2, "O 2p": 1, "the rest": 8}, "shares_of_the_lowest_empty_state_percent": {"Cu 3d": 59, "O 2p": 18, "N 2p": 11, "C 2p": 3, "H 1s": 1, "the rest": 8}, "other_spins_edge_below_the_valence_band_top_eV": 0.0, "other_spins_edge_above_the_conduction_band_bottom_eV": 0.26, "top_and_bottom_have_opposite_spins": true}, "ground_state": {"method": "r²SCAN+rVV10", "program": "our DFT code", "energy_above_hull_meV_per_atom": 229, "magnetic_order": "ferromagnetic", "kind_of_order_is_decided_in_this_method": false}, "notes_on_the_results": {"notes": ["The remaining notes are on the crystal's structure and ground state.", "Its volume ends 6% smaller than in the measured structure from which it began.", "The magnetic order is undecided, since the lowest states are too close to rank with confidence. The spins lie 7.8 Å or more apart and hardly couple, so they would be paramagnetic at all but the lowest temperatures."]}, "run_times": {"this_property": ["Our DFT code, r²SCAN+rVV10 single point with density of states (69 atoms, 36 k-points, 392-point k-mesh for the density of states, spin-polarised): 9.1 min on 16 vCPUs (AMD EPYC)."]}}